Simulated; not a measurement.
{"formula": "La2NbN3", "space_group": "C2/c", "property": "electric field gradients and quadrupole couplings", "method": {"name": "r²SCAN", "program": "dft", "known_error": "In our tests on 74 crystals, 83 quadrupole couplings of various elements lay typically 10% from the measured ones, and within 25% four times in five, though small ones can be far off."}, "notes": ["The gradients are for atoms at rest. Vzz is the tensor's principal value of largest size. A coupling is the size of eQVzz/h, for the isotope's tabulated quadrupole moment Q (Stone, IAEA, INDC(NDS)-0833, 2021). A site's number counts its element's sites in the structure's order."], "caution": "Some of these results are doubtful; see the notes after them.", "values": {"sites": {"La1": {"Vzz_1e21_V_per_m2": -11.8, "asymmetry": 0.91, "isotope": "139La", "quadrupole_coupling_size_MHz": 58.5, "highest_NQR_line_MHz": 11.4}, "La2": {"Vzz_1e21_V_per_m2": -9.03, "asymmetry": 0.97, "isotope": "139La", "quadrupole_coupling_size_MHz": 45.0, "highest_NQR_line_MHz": 8.66}, "Nb": {"Vzz_1e21_V_per_m2": -8.92, "asymmetry": 0.49, "Vzz_axis": "at 59° to its shortest bond (to N)", "isotope": "93Nb", "quadrupole_coupling_size_MHz": 69.0, "highest_NQR_line_MHz": 11.3}, "N1": {"Vzz_1e21_V_per_m2": -2.23, "asymmetry": 0.33, "isotope": "14N", "quadrupole_coupling_size_MHz": 1.1, "highest_NQR_line_MHz": 0.92}, "N2": {"Vzz_1e21_V_per_m2": -1.64, "asymmetry": 0.95, "isotope": "14N", "quadrupole_coupling_size_MHz": 0.81, "highest_NQR_line_MHz": 0.799}, "N3": {"Vzz_1e21_V_per_m2": -2.82, "asymmetry": 0.45, "isotope": "14N", "quadrupole_coupling_size_MHz": 1.39, "highest_NQR_line_MHz": 1.2}, "N4": {"Vzz_1e21_V_per_m2": -2.2, "asymmetry": 0.84, "isotope": "14N", "quadrupole_coupling_size_MHz": 1.09, "highest_NQR_line_MHz": 1.05}}}, "structure": {"cell": {"a": 5.606, "b": 11.32, "c": 12.595, "beta": 94.69}, "sites": [["La", "8f", 0.2173, 0.1988, 0.3592], ["La", "8f", 0.2306, 0.1133, 0.9225], ["Nb", "8f", 0.2063, 0.4968, 0.8289], ["N", "4e", 0, 0.0061, 0.25], ["N", "4e", 0, 0.3616, 0.25], ["N", "8f", 0.1964, 0.3312, 0.8841], ["N", "8f", 0.2371, 0.0998, 0.5435]], "relaxed_in": "r²SCAN", "starting_structure": "a calculated one from the Alexandria database"}, "ground_state": {"method": "r²SCAN", "program": "dft", "energy_above_hull_meV_per_atom": 21, "magnetic_order": "none"}, "notes_on_the_results": {"notes": ["By Löwdin's projections, Nb's d orbitals hold 3.76 electrons, and dxy + dx²−y² − (dxz + dyz)/2 − dz² is +0.09, with z along the axis of Vzz. These counts move charge from anions to cations, so they compare only between sites with like neighbours, and to about 0.03 electron. A positive imbalance makes Vzz more positive, but uneven p orbitals, which aren't counted, often outweigh it.", "At La1, La2, N1, N2, N3 and N4, a coarser mesh of k-points may change the gradient by up to a quarter, or by 0.04 × 10²¹ V/m² where it is small.", "Where the asymmetry is near 1, Vzz's sign and axis say little."]}, "run_times": {"this_property": ["r²SCAN single point with electric field gradients, 2 runs (24 atoms): 28 s (240 k-points) and 47 s (480 k-points) on 16 vCPUs.", "r²SCAN single point (24 atoms, 240 k-points): 26 s on 16 vCPUs (AMD EPYC).", "Together these used 27 vCPU-minutes."]}}